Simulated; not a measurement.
{"formula": "TbPtSb", "space_group": "F-43m", "property": "quasiparticle band gap", "method": {"name": "G₀W₀ from r²SCAN, without phonons or spin–orbit coupling", "program": "our DFT code", "known_error": "We have no test on a narrow gap among heavy atoms with 4f electrons in the core, and in our tests on nine simple compounds of Tl, Pb or Bi, G₀W₀ from r²SCAN was 0.7 eV too wide on average without spin–orbit coupling."}, "notes": ["The 4f electrons of Tb are held in the core, so this is the gap between the other bands, and any 4f level inside it is missed. There is no harder PAW file with that core, so every run has the usual one for Tb.", "Spin–orbit coupling on Pt and Sb can narrow the gap by tenths of an eV or more where their p or d states form a band edge, above all a degenerate one.", "Our DFT code gives the quasiparticle levels, and our own scripts extrapolate them in plane waves and k-points and interpolate them onto a denser mesh of k-points.", "The remaining notes are on the crystal's structure and ground state.", "Tb is calculated as trivalent, with its 4f electrons held in the core, so their moment and levels are left out. Its PAW file is pslibrary's, regenerated with an added f projector that was set by agreement with VASP.", "The ground state's band edges weren't searched for again with spin–orbit coupling, so its gap with that may be too wide. The ground state's two gaps alone don't show whether spin–orbit coupling has inverted the bands.", "The ground state's values with spin–orbit coupling are our DFT code's without it, plus the changes that VASP finds in r²SCAN, since our DFT code can't add it with our PAW files that hold 4f electrons in the core."], "structure": {"cell": {"a": 6.59}, "sites": [["Tb", "4a", 0, 0, 0], ["Pt", "4c", 0.25, 0.25, 0.25], ["Sb", "4b", 0.5, 0.5, 0.5]], "relaxed_in": "r²SCAN", "starting_structure": "a calculated one from the Materials Project"}, "values": {"band_gap_eV": 0.62, "gap_type": "direct", "valence_top_at": "Γ", "conduction_bottom_at": "Γ", "least_direct_gap_eV": 0.62, "numerical_error_eV": 0.06, "quasiparticle_weight_at_valence_top": 0.77, "quasiparticle_weight_at_conduction_bottom": 0.77, "gap_between_the_same_states_in_r²SCAN_eV": 0.47, "gap_between_the_same_states_with_bare_exchange_eV": 4.6, "band_gap_with_spin_orbit_eV": null}, "ground_state": {"method": "r²SCAN", "program": "our DFT code", "energy_above_hull_meV_per_atom": 0, "band_gap_eV": 0.47, "band_gap_with_spin_orbit_eV": 0.23, "magnetic_order_without_4f_moments": "none"}, "notes_on_the_results": {"notes": ["On 216 k-points, with the screening and the empty bands cut off at 100 eV, G₀W₀'s gap is an unconverged 0.73 eV. Extrapolating the mesh, from 64 and 216 points, changes that by +0.02 eV. Extrapolating the basis, by runs with harder PAW files and cutoffs of up to 400 eV on a coarser mesh, and by a remainder that is fitted to higher cutoffs in small cells, changes it by −0.14 eV. The numerical error is about ±0.06 eV, mostly from the basis.", "The gap with spin–orbit coupling isn't calculated, since our PAW files with 4f electrons in the core are only scalar-relativistic. The change that VASP finds in the ground state's gap can't stand in for it, since that gap is closed or may be inverted. The coupling could close or invert a gap as narrow as this."]}, "run_times": {"this_property": ["Our DFT code, G₀W₀@r²SCAN quasiparticle energies with their ground state, 6 runs (3 atoms): from 6 s (2×2×2 k-mesh, 369 bands, 165 eV screening cutoff) to 28 s (6×6×6 k-mesh, 184 bands, 100 eV screening cutoff) on 4 vCPUs (AMD EPYC), summing to 97 s.", "Our DFT code, r²SCAN single point with band energies (3 atoms, 7×7×7 k-mesh, bands at 13 k-points): 7 s on 4 vCPUs (AMD EPYC).", "Together these used 6.9 vCPU-minutes."]}}